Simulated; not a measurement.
{"formula": "Na2Se", "space_group": "Fm-3m", "property": "point defect", "of": {"defect": "interstitial Se"}, "method": {"name": "HSE06 supercell at one k-point, with the atoms held where r²SCAN+rVV10 left them after a search in PBEsol, and corrected for its size", "program": "VASP 6.6.1, with our DFT code for the band gap and the permittivities, and pydefect 0.10.1 for the correction"}, "notes": ["Charges from +4 to −2 were calculated, in a supercell of 48 atoms whose images lie 11.7 Å apart. There, at one mean-value k-point, away from Γ, VASP relaxed 21 defect structures with PBEsol, and then, with r²SCAN+rVV10, the best at each charge that the defect held. A relaxation stops, often at its first step in the second functional, once it is predicted to gain under 4 meV more in the first or 8 meV in the second, and that gain is counted. One that runs out of steps may have up to 50 meV left. The size correction (after Kumagai and Oba) uses a static permittivity of 6.3.", "The remaining notes are on the crystal's structure and ground state.", "The gap in r²SCAN+rVV10 is typically 20 to 30% too narrow, by our tests."], "caution": "Some of these results are doubtful; see the notes after them.", "structure": {"cell": {"a": 6.751}, "sites": [["Na", "8c", 0.25, 0.25, 0.25], ["Se", "4a", 0, 0, 0]], "relaxed_in": "r²SCAN+rVV10", "starting_structure": "a measured one from the Crystallography Open Database"}, "values": {"host_band_gap_eV": 3.04, "stable_charges": [2, 0, -2], "further_charges_may_be_stable": true, "transition_levels": [{"charges": "+2/0", "above_valence_band_eV": 0.45, "below_conduction_band_eV": 2.59}, {"charges": "0/-2", "above_valence_band_eV": 2.53, "below_conduction_band_eV": 0.52}]}, "ground_state": {"method": "r²SCAN+rVV10", "program": "our DFT code", "energy_above_hull_meV_per_atom": 0, "magnetic_order": "none"}, "notes_on_the_results": {"notes": ["VASP then ran HSE06 on five of the defect's structures and on the perfect cell, with the atoms held. Those are the states that were stable in r²SCAN or might become so, and the hybrid hasn't tested any other charge. The valence-band top is the perfect cell's highest level, moved by r²SCAN's step from its k-point to the true top, and the gap of 3.0 eV is HSE06's by our DFT code.", "As the Fermi level rises through the gap, the defect's charge goes from +2 to 0, then −2. (+2/0) lies 0.45 eV above the valence-band top and 2.59 eV below the conduction-band bottom. It takes more than one electron at once, but there the charge +1 lies 0.06 eV higher, so near that a negative U isn't shown. (0/−2) lies 2.53 eV above the valence-band top and 0.52 eV below the conduction-band bottom. It takes more than one electron at once, but there the charge −1 lies 0.01 eV higher, so near that a negative U isn't shown.", "Counting from the valence-band top, the study from r²SCAN+rVV10's energies, in the same gap, has (+2/0) at 0.40 eV; (0/−1) at 2.34 eV; (−1/−2) at 2.52 eV.", "At a charge of −2, it has 8 Na at 2.79 Å. At a charge of 0, it has 1 Se at 2.40 Å and 2 Na at 2.69 Å, and one Se atom has moved 1.2 Å away from it. At a charge of +2, it has 3 Se at 2.64 to 2.67 Å and 4 Na at 3.06 to 3.19 Å, and one Na atom has moved 2.5 Å away from it.", "At a charge of +2 it has pushed one Na so far that it may have taken that atom's site, and left that atom as the interstitial. The two may then cost less apart. Only the nearest neighbours are listed, so longer bonds may be left out.", "HSE06 often makes so wide a gap too narrow, by a few tenths of an eV or, in the widest, by over 2 eV, so levels may lie further from one edge or both than is given, and one just inside the true gap may be missed.", "The remaining notes are on the crystal's structure and ground state.", "Learned potentials relaxed some other structures of this formula and put them higher, and DFT didn't calculate them, so one may still be lower."], "on_the_method": {"known_error": "This sort of defect wasn't checked systematically, but donors' levels deeper than 0.1 eV were 0.3 eV from measured ones on average, and anion vacancies' 0.5 eV."}}, "run_times": {"this_property": ["Our DFT code, r²SCAN single point, 2 runs (3 atoms): 4 s (5×5×5 k-mesh) and 5 s (8×8×8 k-mesh) on 4 vCPUs (AMD EPYC).", "Our DFT code, r²SCAN single point with band energies, 2 runs (3 atoms, 5×5×5 k-mesh): 5 s (bands at 9 k-points) and 6 s (bands at 47 k-points) on 4 vCPUs (AMD EPYC).", "Our DFT code, HSE06 single point with band energies (3 atoms, 5×5×5 k-mesh, bands at 1 k-point): 8 s on 16 vCPUs (AMD EPYC).", "Our DFT code, r²SCAN single point with band energies (3 atoms, 6×6×6 k-mesh, bands at 4 k-points): 6 s on 4 vCPUs (AMD EPYC).", "Our DFT code, r²SCAN DFPT Γ-point phonons, permittivity and Born charges with their ground state (3 atoms, 6×6×6 k-mesh, further k-points of its own for the field's response): 21 s on 4 vCPUs (AMD EPYC).", "pydefect, finite-size charge corrections, 27 runs: 2 to 3 s each on 4 vCPUs (AMD EPYC), summing to 55 s.", "Its runs, timed or not, include those on the perfect crystal, and the semilocal search for the defect's structures."]}}